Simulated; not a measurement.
{"film": "amorphous silicon oxycarbide with 9% C and no H", "guest": "Pd", "method": "Plane-wave PAW DFT in our DFT code, at Γ, in fixed periodic cells with one added atom of the guest. Many starts were proposed by a learned potential, and r²SCAN found every structure here, with a cutoff of 330 eV, coarse grids and a held total spin. Energies are single points at those structures, with a free spin and the program's search for lower electronic states, in r²SCAN, r²SCAN+rVV10 and PBEsol at 570 eV, and in HSE06 and DD-PBE0 at 510 eV. (The cutoffs are smooth, and the program's warnings quote their upper ends, 10% higher.) Another method may prefer another site, spin or path than r²SCAN's. DD-PBE0 is PBE0 with 1/ε∞ of exact exchange, here 0.39. A full shell with a wide gap was tested for a magnetic state only in r²SCAN. There is no spin–orbit coupling, and no thermal or zero-point term. A cell's highest filled and lowest empty Kohn–Sham levels are given where they lie at the guest, shifted for its images, which can put them outside the gap.", "cells": "The film is modelled by 5 periodic cells, with no surface, which were chosen from 12 for a low energy and a wide gap. Each was built from chosen groups, with no dangling bond, by Wooten, Winer and Weaire's bond switching on our own rough springs, at a chosen 2.3 g/cm³, so its chemistry is assumed, and a deposited film has more defects. The learned potential PET-MAD-S 1.6 then relaxed each, with or without a brief anneal, and kept whichever of 50 or more local disturbances lowered it, and r²SCAN+rVV10 relaxed it to zero stress. This record uses 3 of them.", "check_against_measurements": "We found no measured energy of solution or charge level to check these against. Ten ions' bonds in silica, two silicate glasses and As₂Se₃ were a mean of 3.7% from those in X-ray absorption, and mostly too long, which missed our mark of 3%. The measured ions have compensating charges nearby, which these lack, and six are in a glass of another composition.", "known_errors": "Cells scatter by a median 0.14 eV, and in 10 trials another seed's first search moved the stablest energy by a mean of 0.15 eV (each about 6% of a typical one), and at worst by 0.65 eV. In cells four times as large, 9 energies at charge +1 moved by a mean of 0.02 eV (about 1%), 16 at +2 by 0.10 eV (2%), and 10 at higher charges by 0.25 eV (5%), and at worst by 0.53 eV. About a tenth of charged sites have a potential that is centred away from the guest, and can be further off. VASP's r²SCAN, at the same structures, differed from 21 energies of solution by a mean of 0.04 eV (1.5%). A search twice as hard found a site over 0.1 eV lower for 16 of 81 charges, and ended that much higher for 3. Real films have rarer and deeper sites, and other defects, than a few small cells do, and their density may differ.", "film_alone": {"atoms_in_a_cell": {"Si": 42, "C": 10, "O": 64}, "density_g_per_cm3": 2.38, "r²SCAN_permittivity_at_Γ_as_a_median_of_three_cells": {"static": 4.67, "optical": 2.57}, "gap_at_Γ_eV": {"r²SCAN": 5.34, "r²SCAN+rVV10": 5.29, "PBEsol": 4.69, "HSE06": 6.15, "DD-PBE0": 8.11}}, "definitions": "An energy of solution is that of moving one atom from its own crystal (fcc Pd, relaxed in each semilocal method on a dense mesh), or from the vacuum, to the lowest site found in a cell. Any electrons go to or from the middle of that method's gap. A real contact sets another Fermi level, and each eV higher adds the charge × 1 eV, so a negative energy needn't mean that the metal dissolves. A charge is the whole cell's, and needn't be the guest's oxidation state. Its images are corrected by Kumagai and Oba's scheme. Charges from −1 to +2 were tried. A learned potential relaxed over 100 starts in a cell, in its voids and its bonds, and at each charge r²SCAN relaxed the lowest few and some others. In cell 3 r²SCAN also started from low sites found there for V. The guest replaces no atom, so a slow reaction with the film could end lower. A charge has values only if r²SCAN leaves no loose electron, hole or spin in the film in at least half of the cells, though the film's own bonds may take up or give a pair of electrons. A level under 0 or over the gap lies in a band. Two of the film's atoms count as bonded up to 0.33 Å over their covalent radii's sum, unless both are Si, Ge, B or P and they share two or more N, O or C neighbours. A bond is listed as broken or made only if their distance also changes by over 0.5 Å, and a metal's contacts with metals, Si or Ge aren't listed.", "stablest_charge_at_mid-gap": {"r²SCAN": "0", "r²SCAN+rVV10": "0", "PBEsol": "0", "HSE06": "0", "DD-PBE0": "0"}, "its_mean_energy_of_solution_eV": {"from_its_crystal": {"r²SCAN+rVV10": 1.89, "PBEsol": 1.97}, "from_the_free_atom": {"r²SCAN": -2.19, "r²SCAN+rVV10": -2.56, "PBEsol": -2.47, "HSE06": -1.28}}, "references'_moments_μB": {"an_atom_of_its_crystal": {"r²SCAN": 0.4, "r²SCAN+rVV10": 0.4, "PBEsol": 0.2}}, "mean_charge_levels_over_the_valence_edge_eV": {"r²SCAN": {"+2/+1": 0.54, "+1/0": 1.54, "0/−1": 3.54}, "r²SCAN+rVV10": {"+2/+1": 0.52, "+1/0": 1.55, "0/−1": 3.59}, "PBEsol": {"+2/0": 0.82, "0/−1": 3.61}, "HSE06": {"+2/+1": 0.92, "+1/0": 2.33, "0/−1": 4.02}, "DD-PBE0": {"+2/+1": 1.64, "+1/0": 3.75, "0/−1": 5.06}}, "methods_agree_on": {"the_stablest_charge": true, "the_sign_from_its_crystal": true, "the_sign_from_the_free_atom": true}, "by_charge": {"−1": {"mean_from_its_crystal_eV": {"r²SCAN": 2.78, "r²SCAN+rVV10": 2.83, "PBEsol": 3.24}, "mean_from_the_free_atom_eV": {"r²SCAN": -1.32, "r²SCAN+rVV10": -1.61, "PBEsol": -1.2, "HSE06": -0.34, "DD-PBE0": -0.06}, "r²SCAN_lowest_sites": {"cell 1": {"from_its_crystal_eV": 2.7, "charge_correction_in_that_eV": 0.2, "film's_bonds_changed": {"broken": {"Si–C": 1}}, "neighbours_Å": "Si 2.24", "guest's_Bader_charge_e": -0.35, "cell's_moment_μB": 1.0, "guest's_Hirshfeld_moment_μB": 0.58, "highest_filled_level": {"over_the_film's_valence_edge_eV": 3.12, "share_on_the_guest": 0.51}, "lowest_empty_level": {"over_the_film's_valence_edge_eV": 4.11, "share_on_the_guest": 0.58}, "atoms_within_3.6_Å_of_the_guest_xyz": "Si -1.90 -0.67 0.98; O 1.25 -2.26 -0.61; O -0.78 2.34 -1.43; O -0.60 2.35 1.82; O -1.98 0.06 -2.32; Si -1.01 1.32 -2.65; O -1.50 -1.63 2.25; O -2.97 -1.54 0.05; O 0.26 0.55 -3.34; O 2.81 -0.43 -1.99; C -2.96 0.66 1.74; Si 2.54 -1.97 -1.58"}, "cell 2": {"from_its_crystal_eV": 2.78, "charge_correction_in_that_eV": 0.16, "film's_bonds_changed": {"broken": {"Si–C": 1}}, "neighbours_Å": "Si 2.23", "guest's_Bader_charge_e": -0.4, "cell's_moment_μB": 1.0, "guest's_Hirshfeld_moment_μB": 0.67, "lowest_empty_level": {"over_the_film's_valence_edge_eV": 3.5, "share_on_the_guest": 0.69}}, "cell 3": {"from_its_crystal_eV": 2.85, "charge_correction_in_that_eV": 0.3, "film's_bonds_changed": {"broken": {"Si–C": 2}}, "neighbours_Å": "C 2.14, C 2.26, O 2.30, O 2.41", "guest's_Bader_charge_e": 0.31, "cell's_moment_μB": 1.0, "guest's_Hirshfeld_moment_μB": 0.59, "highest_filled_level": {"over_the_film's_valence_edge_eV": 3.84, "share_on_the_guest": 0.43}, "lowest_empty_level": {"over_the_film's_valence_edge_eV": 5.0, "share_on_the_guest": 0.52}, "atoms_within_3.6_Å_of_the_guest_xyz": "C 0.30 2.11 0.26; C -2.23 -0.14 -0.36; O -0.60 -2.18 0.41; O 1.83 -0.87 1.29; Si -0.14 1.86 2.01; Si -2.21 -1.81 0.25; Si -2.09 0.39 -2.09; Si -0.97 2.72 -0.88; Si -2.73 1.15 0.85; O -1.19 1.77 -2.22; O 0.68 0.75 2.91; O -1.73 1.42 2.14; Si 2.29 -2.27 0.60; O 1.90 -2.51 -0.96; Si 1.94 2.79 0.13; Si 1.90 -0.31 2.88; O -1.47 -0.80 -3.11"}}}, "0": {"mean_from_its_crystal_eV": {"r²SCAN+rVV10": 1.89, "PBEsol": 1.97}, "mean_from_the_free_atom_eV": {"r²SCAN": -2.19, "r²SCAN+rVV10": -2.56, "PBEsol": -2.47, "HSE06": -1.28}, "r²SCAN_lowest_sites": {"cell 1": {"from_its_crystal_eV": 1.98, "film's_bonds_changed": {"broken": {"Si–C": 1}}, "neighbours_Å": "C 2.11, Si 2.21, O 2.50", "guest's_Bader_charge_e": -0.27, "cell's_moment_μB": 0, "highest_filled_level": {"over_the_film's_valence_edge_eV": 1.42, "share_on_the_guest": 0.57}, "lowest_empty_level": {"over_the_film's_valence_edge_eV": 4.65, "share_on_the_guest": 0.35}, "atoms_within_3.6_Å_of_the_guest_xyz": "C 0.05 -1.39 -1.58; Si -0.10 1.53 -1.59; O -1.84 1.56 0.66; O 1.13 -0.93 2.22; Si 1.02 -2.51 -0.45; O 0.09 2.83 -0.56; O 2.68 0.77 0.71; Si 2.48 -0.72 1.29; O -2.75 -0.61 -0.77; Si -1.79 -1.58 -1.77; Si -2.79 0.99 -0.59; O 2.43 -1.85 0.12; O 0.20 -2.93 0.90; C -1.92 1.63 -2.11; O 1.10 1.62 -2.65; Si -1.26 3.07 0.32; Si 0.20 -2.31 2.40"}, "cell 2": {"from_its_crystal_eV": 2.05, "film's_bonds_changed": {"broken": {"Si–C": 1}}, "neighbours_Å": "C 2.13, Si 2.22, O 2.31, Si 2.48, O 2.56", "guest's_Bader_charge_e": -0.26, "cell's_moment_μB": 0, "highest_filled_level": {"over_the_film's_valence_edge_eV": 1.24, "share_on_the_guest": 0.62}, "lowest_empty_level": {"over_the_film's_valence_edge_eV": 4.29, "share_on_the_guest": 0.39}, "atoms_within_3.6_Å_of_the_guest_xyz": "C 0.28 0.71 -1.99; Si 2.05 0.84 0.18; O -2.21 -0.38 -0.54; Si -1.59 0.53 -1.83; O -0.74 0.90 2.28; O 1.93 1.11 1.80; O -0.70 2.84 0.53; O 3.00 -0.43 -0.15; Si 0.79 0.77 2.91; Si 0.99 2.41 -1.95; Si -1.52 2.28 1.81; Si 1.35 -0.34 -3.13; C 2.54 2.30 -0.87"}, "cell 3": {"film's_bonds_changed": {"broken": {"Si–C": 2}}, "neighbours_Å": "C 2.11, C 2.11, O 2.12, O 2.18", "guest's_Bader_charge_e": 0.52, "cell's_moment_μB": 0, "highest_filled_level": {"over_the_film's_valence_edge_eV": 1.12, "share_on_the_guest": 0.53}, "lowest_empty_level": {"over_the_film's_valence_edge_eV": 3.68, "share_on_the_guest": 0.42}, "atoms_within_3.6_Å_of_the_guest_xyz": "C -2.06 0.03 -0.47; C 0.30 2.09 0.12; O -0.58 -2.03 0.23; O 1.87 -0.60 0.95; Si -0.12 1.99 1.92; Si -2.22 -1.70 0.10; O 0.73 0.85 2.75; O -1.70 1.55 2.05; Si -2.05 0.52 -2.25; Si -2.69 1.31 0.75; Si -0.95 2.82 -1.01; Si 2.33 -2.09 0.40; O -1.13 1.88 -2.35; O 1.95 -2.40 -1.14; Si 2.08 -0.03 2.57; Si 1.97 2.84 0.00; Si -0.05 -3.53 0.64; O -1.43 -0.69 -3.23"}}}, "+1": {"mean_from_its_crystal_eV": {"r²SCAN": 3.03, "r²SCAN+rVV10": 2.98, "PBEsol": 3.53}, "mean_from_the_free_atom_eV": {"r²SCAN+rVV10": -1.46, "PBEsol": -0.91, "HSE06": -0.54, "DD-PBE0": -0.75}, "r²SCAN_lowest_sites": {"cell 1": {"from_its_crystal_eV": 2.96, "charge_correction_in_that_eV": 0.32, "film's_bonds_changed": "none", "neighbours_Å": "O 2.21, O 2.27, O 2.49", "guest's_Bader_charge_e": 0.72, "cell's_moment_μB": 1.0, "guest's_Hirshfeld_moment_μB": 0.86, "highest_filled_level": {"over_the_film's_valence_edge_eV": 0.58, "share_on_the_guest": 0.9}, "lowest_empty_level": {"over_the_film's_valence_edge_eV": 2.0, "share_on_the_guest": 0.83}, "atoms_within_3.6_Å_of_the_guest_xyz": "O 1.16 1.70 -0.80; O -1.83 -1.33 0.18; O -1.19 0.01 -2.18; O 2.21 -0.64 1.34; O -2.62 1.08 -0.28; O 2.31 -0.41 -1.80; Si 1.85 1.09 -2.17; O 1.36 -2.74 0.25; Si -3.11 -0.33 0.40; Si -2.32 1.21 -1.87; Si -1.84 -2.91 -0.19; O -0.76 -3.08 -1.37; O -0.08 3.47 0.53; Si 2.72 -2.15 0.89; Si 1.04 3.37 -0.61"}, "cell 2": {"from_its_crystal_eV": 3.2, "charge_correction_in_that_eV": 0.3, "film's_bonds_changed": "none", "neighbours_Å": "O 2.29, O 2.32, O 2.54, O 2.60", "guest's_Bader_charge_e": 0.71, "cell's_moment_μB": 1.0, "guest's_Hirshfeld_moment_μB": 0.86, "highest_filled_level": {"over_the_film's_valence_edge_eV": 0.29, "share_on_the_guest": 0.89}, "lowest_empty_level": {"over_the_film's_valence_edge_eV": 1.68, "share_on_the_guest": 0.83}, "atoms_within_3.6_Å_of_the_guest_xyz": "O 0.48 1.84 -1.28; O -0.67 -1.32 -1.78; O 0.89 0.88 2.21; O -0.31 -2.55 0.44; O 1.98 -1.27 1.31; O 1.95 -1.85 -1.20; Si -0.68 -2.84 -1.13; Si 2.07 1.67 -1.77; O -1.08 3.04 0.40; Si 2.19 -0.10 2.41; O 2.84 1.70 -0.34; Si -0.60 3.11 -1.15; Si 2.90 -1.77 0.10; O -1.58 1.57 2.59; O 2.37 0.27 -2.52; Si -0.27 1.00 3.38; Si -0.43 -1.01 -3.39"}, "cell 3": {"charge_correction_in_that_eV": 0.32, "film's_bonds_changed": "none", "neighbours_Å": "O 2.31, O 2.38, O 2.41, O 2.45", "guest's_Bader_charge_e": 0.7, "cell's_moment_μB": 1.0, "guest's_Hirshfeld_moment_μB": 0.85, "highest_filled_level": {"over_the_film's_valence_edge_eV": 0.19, "share_on_the_guest": 0.89}, "lowest_empty_level": {"over_the_film's_valence_edge_eV": 1.68, "share_on_the_guest": 0.82}, "atoms_within_3.6_Å_of_the_guest_xyz": "O -0.15 0.51 -2.25; O -2.21 -0.80 -0.35; O 0.13 -0.70 2.30; O 1.66 1.80 0.10; O 1.23 -2.37 0.70; Si 0.60 3.05 -0.20; Si -1.02 1.90 -2.40; Si 0.94 -2.18 2.28; O -0.63 3.20 0.85; O -0.15 2.96 -1.60; Si -2.29 -2.45 -0.47; O -2.47 1.51 -1.79; O 0.29 2.02 2.79; Si -3.16 0.07 -1.47; Si 0.20 0.54 3.45; Si 0.35 -0.49 -3.45; O 1.80 -0.97 -2.95"}}}, "+2": {"mean_from_its_crystal_eV": {"r²SCAN": 5.16, "r²SCAN+rVV10": 5.1, "PBEsol": 5.03}, "mean_from_the_free_atom_eV": {"r²SCAN+rVV10": 0.66, "PBEsol": 0.59, "HSE06": 1.61, "DD-PBE0": 1.66}, "r²SCAN_lowest_sites": {"cell 1": {"from_its_crystal_eV": 5.79, "charge_correction_in_that_eV": 1.05, "film's_bonds_changed": {"broken": {"Si–C": 1}, "made": {"Si–O": 1}}, "neighbours_Å": "C 2.02, O 2.51, O 2.54", "guest's_Bader_charge_e": 0.66, "cell's_moment_μB": 0, "highest_filled_level": {"over_the_film's_valence_edge_eV": -0.79, "share_on_the_guest": 0.82}, "lowest_empty_level": {"over_the_film's_valence_edge_eV": 0.67, "share_on_the_guest": 0.49}, "atoms_within_3.6_Å_of_the_guest_xyz": "C -1.71 0.52 0.94; O 0.40 2.13 1.26; O -0.60 -1.76 1.73; O 0.07 2.03 -1.85; Si -2.11 -1.29 1.27; Si -0.86 1.59 2.20; O -2.30 -1.79 -0.27; O -1.02 -0.20 -2.84; Si -2.79 1.59 -0.12; Si -0.06 1.10 -3.16; O -0.28 0.56 3.33; O 2.17 -2.38 -1.18; O -0.32 -3.38 -0.74"}, "cell 2": {"from_its_crystal_eV": 5.32, "charge_correction_in_that_eV": 0.95, "film's_bonds_changed": {"broken": {"Si–C": 1}, "made": {"Si–O": 1}}, "neighbours_Å": "O 2.07, O 2.07, C 2.09, O 2.40", "guest's_Bader_charge_e": 0.64, "cell's_moment_μB": 0, "highest_filled_level": {"over_the_film's_valence_edge_eV": -1.2, "share_on_the_guest": 0.66}, "lowest_empty_level": {"over_the_film's_valence_edge_eV": 1.37, "share_on_the_guest": 0.45}, "atoms_within_3.6_Å_of_the_guest_xyz": "O 1.32 -0.40 1.54; O -1.14 1.21 -1.22; C -0.55 1.50 1.34; O 0.64 -1.56 -1.71; Si 1.24 1.27 1.85; Si -1.05 2.54 -0.11; Si -1.68 0.16 -2.42; O -1.89 -1.36 -1.82; Si -0.74 -2.54 -1.61; O 2.37 1.87 0.86; Si -2.00 0.77 2.37; O -0.70 -3.14 -0.12; O -1.37 -0.62 2.93; O -3.10 0.46 1.22; Si 1.41 -1.66 2.59; Si 0.89 -0.84 -3.19; O -0.41 0.11 -3.42"}, "cell 3": {"from_its_crystal_eV": 4.35, "charge_correction_in_that_eV": 1.12, "film's_bonds_changed": {"broken": {"Si–C": 1}, "made": {"Si–O": 1}}, "neighbours_Å": "O 2.03, C 2.07, C 2.25, O 2.28, Si 2.43", "guest's_Bader_charge_e": 0.49, "cell's_moment_μB": 0, "highest_filled_level": {"over_the_film's_valence_edge_eV": -1.14, "share_on_the_guest": 0.47}, "lowest_empty_level": {"over_the_film's_valence_edge_eV": 1.26, "share_on_the_guest": 0.41}}}}}, "run_times": ["the guest's starting places, by geometry alone, 3 runs: 8 to 12 s each on 4 vCPUs (AMD EPYC 9755).", "relaxations with a learned potential, and not DFT, 24 runs (117 atoms): 4 to 23 s each on one shared H100.", "relaxations at each charge, in r²SCAN at the searches' cutoff, in our DFT code, 3 runs (117 atoms): 127 to 157 s each on one H100.", "single points in r²SCAN, then r²SCAN+rVV10, then PBEsol, with the search for lower states, in our DFT code, 15 runs (116 to 117 atoms): 46 to 261 s each on 8 vCPUs (AMD EPYC, AMD EPYC 9755).", "single points in HSE06, then DD-PBE0, with the search for lower states, in our DFT code, 3 runs (116 atoms): 15 to 24 s each on one H200.", "relaxations of the film with the guest taken out, in r²SCAN at the searches' cutoff, in our DFT code, 5 runs (116 atoms): 110 to 330 s each on 4 vCPUs (AMD EPYC 9755).", "single points in HSE06, then DD-PBE0, with the search for lower states, in our DFT code, 12 runs (117 atoms): 28 to 48 s each on one H100.", "relaxations at each charge, in r²SCAN at the searches' cutoff, in our DFT code, 4 runs (117 atoms): 103 to 193 s each on 4 vCPUs (AMD EPYC 9755).", "single points in r²SCAN, with the search for lower states, in our DFT code, 3 runs (116 atoms): 131 to 358 s each on 8 vCPUs (AMD EPYC 9755).", "the free atom in r²SCAN, in our DFT code (1 atoms): 465 s on 8 vCPUs (AMD EPYC).", "the free atom in r²SCAN+rVV10, in our DFT code (1 atoms): 400 s on 8 vCPUs (AMD EPYC).", "the free atom in PBEsol, in our DFT code (1 atoms): 123 s on 8 vCPUs (AMD EPYC).", "the free atom in HSE06, in our DFT code (1 atoms): 120 s on 8 vCPUs (AMD EPYC).", "the free atom in DD-PBE0, in our DFT code (1 atoms): 162 s on 8 vCPUs (AMD EPYC 9755).", "the guest's own crystal, relaxed in r²SCAN, in our DFT code (1 atoms): 10 s on 8 vCPUs (AMD EPYC).", "the guest's own crystal, relaxed in r²SCAN+rVV10, in our DFT code (1 atoms): 13 s on 8 vCPUs (AMD EPYC).", "the guest's own crystal, relaxed in PBEsol, in our DFT code (1 atoms): 11 s on 8 vCPUs (AMD EPYC)."]}